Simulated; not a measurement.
{"formula": "BaTiSi3O9", "space_group": "P-6c2", "property": "the thermal expansion, the Grüneisen parameter, and the volume and bulk modulus when warm", "method": {"name": "quasi-harmonic phonons, starting from the crystal as relaxed in r²SCAN", "program": "The DFT code; the learned potential PET-OMAD; the learned potential PET-MAD; the learned potential PET-OMat", "settings": {"functional": "r2SCAN", "axes": false}, "run_in": "r²SCAN", "by_quantity": ["bulk modulus: r²SCAN, Reuss's bound at 300 K", "Grüneisen parameter: r²SCAN, quasi-harmonic to first order, at 300 K", "heat capacity: r²SCAN, quasi-harmonic to first order, at constant pressure, with the electrons' part, if any, at 300 K", "linear thermal expansion: r²SCAN, quasi-harmonic to first order, at 300 K; a mean over directions", "mean linear thermal expansion: r²SCAN, quasi-harmonic to first order; a mean over directions"], "in_general": "Phonons at a few wavevectors are calculated with the crystal pulled and pushed, after relaxing it in the chosen functional. Grüneisen's relation gives the expansion, at the volume of 0 K. Further anharmonicity and magnetic disorder are left out. For 50 simple crystals at 300 K, PBEsol and r²SCAN were typically 5–10% off measurement, and one time in ten a quarter off (Adachi, 2009; Corruccini and Gniewek, 1961; others). The DFT code gives the forces and stresses. Our own scripts take the compliance and the phonons by finite differences, and sum over the modes. Learned potentials, on structures that they relaxed, usually guide the choice of wavevectors and swelling.", "caveats": ["Learned potentials only chose its wavevectors and screened its stability.", "This first-order formula was chosen here over the full quasi-harmonic one because it matched measured expansions better, and this crystal may have been among those compared."]}, "caution": "Some of these results are doubtful; see the notes after them.", "structure": {"cell": {"a": 6.653, "c": 9.797}, "sites": [["Ba", "2a", 0, 0, 0], ["Ti", "2c", "1/3", "2/3", 0], ["Si", "6k", 0.448, 0.0443, 0.25], ["O", "6k", 0.4123, 0.2722, 0.25], ["O", "12l", 0.0969, 0.4211, 0.1131]], "relaxed_in": "r²SCAN", "starting_structure": "a measured one from the Crystallography Open Database"}, "values": {"mean_linear_thermal_expansion_at_300_K_by_r²SCAN_in_10⁻⁶/K": 3.5, "mean_linear_thermal_expansion_from_300_to_1000_K_by_r²SCAN_in_10⁻⁶/K": 4.7, "mean_Grüneisen_parameter_at_300_K_by_r²SCAN": 0.61, "thermal_pressure_coefficient_at_300_K_by_r²SCAN_in_MPa/K": 1.22, "Reuss_bulk_modulus_at_300_K_by_r²SCAN_in_GPa": "116.3 (and 120.1 at 0 K without vibrations)", "heat_capacity_at_constant_pressure_at_300_K_by_r²SCAN_in_J/(K·mol_of_atoms)": 16.5, "volume_at_300_K_with_vibrations_by_r²SCAN_in_Å³_per_atom": "13.52 (and 13.41 without them)", "mean_linear_thermal_expansion_at_300_K_in_the_full_quasi-harmonic_approximation_by_r²SCAN_in_10⁻⁶/K": 3.5, "share_of_the_positive_part_of_the_expansion_at_300_K_that_modes_with_a_negative_Grüneisen_parameter_cancel_by_r²SCAN_in_%": 15}, "notes_on_the_results": {"notes": ["Thermal expansion, quasi-harmonic to first order, in the DFT code with r²SCAN. The phonons are frozen waves at 2 special wavevectors, in supercells of up to 112 atoms, with the crystal pulled and pushed by up to 0.8%. As a check, a set that samples the zone more coarsely (one special wavevector, in a supercell of 56 atoms) gives a mean coefficient of 3.5 × 10⁻⁶/K and a mean Grüneisen parameter of 0.61. Both sets were chosen by the learned potentials PET-OMAD and PET-MAD, which give 4.4 and 3.4 × 10⁻⁶/K for the mean coefficient, on structures that the potentials relaxed and DFT didn't.", "At 300 K the mean linear coefficient is 3.5 × 10⁻⁶/K. The mean coefficient is 1.4 at 100 K, 2.6 at 200 K, 4.1 at 400 K, 4.5 at 500 K, 5.0 at 700 K, 5.3 at 1000 K and 5.4 at 1300 K, and averages 4.7 from 300 to 1000 K. The modes and the stiffness are kept as at 0 K, so a real crystal's coefficient usually rises further when hot.", "At 300 K the coefficient is the mean Grüneisen parameter, 0.61, times the heat capacity, 2.02 J/(K cm³), over three times the bulk modulus, 117.1 GPa by Reuss's bound, all at the volume that zero-point motion gives at 0 K. The first two multiply to the thermal pressure coefficient, by which the pressure rises at fixed volume: 1.22 MPa/K. The full quasi-harmonic approximation, which lets the crystal soften as it swells and here, as a simplification, takes each frequency as a straight line in the strain, gives 3.5 × 10⁻⁶/K, and in insulators tends to overshoot.", "The lowest third of the modes, at 159 cm⁻¹ on average and with 54% of their kinetic energy on O, have a Grüneisen parameter of 0.62, and add 1.7 × 10⁻⁶/K to the mean coefficient. For the middle third (409 cm⁻¹, 73% on O) those are 0.55 and 1.2, and for the highest (866 cm⁻¹, 65% on O) 0.69 and 0.6. In the coarser set of wavevectors the parameters differ from these by up to 0.03, and the frequencies by up to 1%. Modes with a negative Grüneisen parameter cancel 15% of what the rest adds. In the coarser set that share is 8%.", "Zero-point motion changes the static crystal's volume by +0.62%, and warming to 300 K by a further +0.17%, which makes 13.52 Å³ per atom. That takes the bulk modulus from the static crystal's 120.1 GPa to 116.3. The heat capacity at 300 K is 16.4 J/(K·mol of atoms) at constant volume, and 16.5 at constant pressure.", "The calculated modes' frequencies follow, in cm⁻¹ at the volume of 0 K, with each one's Grüneisen parameter under an even pressure in brackets. At q = (0, 0, 1/4), which stands for 25.0% of the zone: 2 × 34 (0.63), 55 (1.89), 69 (0.99), 2 × 72 (3.29), 90 (2.09), 2 × 105 (3.57), 2 × 130 (0.43), 2 × 147 (0.75), 2 × 158 (−0.27), 164 (−1.22), 175 (0.43), 194 (0.74), 2 × 204 (0.22), 2 × 222 (0.27), 2 × 231 (0.22), 254 (1.00), 259 (0.24), 2 × 260 (0.28), 2 × 294 (0.03), 324 (−0.41), 2 × 337 (0.26), 343 (−0.41), 366 (0.55), 2 × 369 (0.71), 2 × 372 (0.68), 378 (0.88), 2 × 390 (0.76), 2 × 393 (0.50), 413 (1.11), 417 (0.46), 2 × 436 (0.65), 2 × 461 (0.85), 494 (0.57), 2 × 509 (0.83), 521 (0.71), 2 × 529 (0.97), 569 (0.29), 569 (0.26), 573 (0.74), 590 (0.70), 635 (0.64), 649 (0.63), 2 × 744 (0.65), 2 × 747 (0.67), 2 × 915 (0.82), 2 × 924 (0.86), 2 × 942 (0.95), 2 × 949 (0.99), 966 (0.85), 968 (0.87), 1014 (0.75), 2 × 1020 (0.65), 2 × 1024 (0.65), 1043 (0.73), 1108 (0.74), 1128 (0.75). At q = (1/2, 0, 1/4), which stands for 75.0% of the zone: 42 (−3.75), 62 (1.63), 63 (0.34), 71 (1.88), 82 (2.48), 90 (2.28), 93 (1.01), 113 (1.13), 115 (−2.11), 116 (1.98), 131 (−1.18), 148 (0.44), 157 (0.47), 165 (0.63), 169 (1.12), 176 (0.77), 177 (1.05), 193 (0.41), 196 (0.32), 197 (0.32), 202 (0.69), 222 (0.42), 230 (0.35), 236 (0.11), 249 (0.26), 251 (0.59), 265 (0.54), 272 (0.53), 274 (0.16), 275 (0.01), 299 (0.20), 304 (0.21), 312 (0.17), 319 (0.21), 352 (0.23), 359 (1.04), 362 (0.65), 371 (0.38), 375 (1.06), 380 (0.79), 381 (0.61), 391 (0.35), 397 (0.66), 402 (0.71), 419 (0.66), 445 (0.31), 463 (0.99), 469 (0.45), 480 (1.19), 485 (0.56), 505 (0.52), 505 (0.51), 521 (0.74), 532 (0.92), 541 (0.98), 550 (0.72), 557 (0.31), 558 (0.57), 558 (0.37), 582 (0.79), 633 (0.75), 634 (0.78), 730 (0.60), 737 (0.63), 750 (0.65), 767 (0.64), 898 (0.84), 911 (0.91), 914 (0.84), 922 (0.87), 2 × 943 (0.95), 950 (0.98), 956 (0.97), 966 (0.86), 967 (0.85), 1004 (0.73), 1011 (0.77), 1025 (0.73), 1030 (0.65), 1035 (0.69), 1040 (0.66), 1092 (0.62), 1099 (0.74). Here q is in the reciprocal axes of the conventional cell.", "In DFT the crystal is stable at the wavevectors that were calculated, near the volume that zero-point motion gives it, and hasn't been tested elsewhere. It is stable throughout the zone in the learned potentials PET-OMAD, PET-MAD and PET-OMat, on structures that the potentials relaxed and DFT didn't. Left out are defects, melting and other changes of phase, and any anharmonicity beyond the modes' shift with strain."]}, "run_times": {"this_calculation": ["The learned potential PET-OMAD, relaxation, and quasi-harmonic phonons in supercells (28-atom unit cell): 2.8 min on 4 vCPUs (Intel Xeon).", "The learned potential PET-MAD, relaxation, and quasi-harmonic phonons in supercells (28-atom unit cell): 3.4 min on 4 vCPUs (Intel Xeon).", "The learned potential PET-OMat, relaxation, and quasi-harmonic phonons in supercells (28-atom unit cell): 2.7 min on 4 vCPUs (Intel Xeon).", "r²SCAN single point, 91 runs: from 13 s (28 atoms, 100 k-points) to 6.4 min (112 atoms, 16 k-points) on 4 vCPUs, summing to 2.0 h.", "r²SCAN single point, 23 runs: from 11 s (56 atoms, 12 k-points) to 75 s (112 atoms, 6 k-points) on 16 vCPUs, summing to 9.2 min.", "r²SCAN single point, 6 runs (112 atoms): from 3 s (6 k-points) to 5 s (16 k-points) on one H100 GPU, summing to 23 s.", "Together these used 11 vCPU-hours and 23 s of an H100."]}}